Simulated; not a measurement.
{"formula": "Na2AsS3", "space_group": "C2/m", "property": "electric field gradients and quadrupole couplings", "method": {"name": "r²SCAN", "program": "dft", "known_error": "In our tests on 74 crystals, 83 quadrupole couplings of various elements lay typically 10% from the measured ones, and within 25% four times in five, though small ones can be far off."}, "notes": ["The gradients are for atoms at rest. Vzz is the tensor's principal value of largest size. A coupling is the size of eQVzz/h, for the isotope's tabulated quadrupole moment Q (Stone, IAEA, INDC(NDS)-0833, 2021). A site's number counts its element's sites in the structure's order.", "The remaining notes are on the crystal's structure and ground state.", "The gap in r²SCAN is typically 20 to 30% too narrow, by our tests."], "caution": "Some of these results are doubtful; see the notes after them.", "structure": {"cell": {"a": 6.803, "b": 11.418, "c": 7.703, "beta": 106.31}, "sites": [["Na", "4g", 0, 0.1625, 0], ["Na", "4h", 0, 0.3146, 0.5], ["As", "4i", 0.4427, 0, 0.8321], ["S", "4i", 0.2834, 0, 0.2562], ["S", "8j", 0.2307, 0.3409, 0.2369]], "relaxed_in": "r²SCAN", "starting_structure": "a calculated one, made by putting other elements into a structure from the Materials Project or the Crystallography Open Database and relaxing it with the learned potential PET-OMat"}, "values": {"sites": {"Na1": {"Vzz_1e21_V_per_m2": -0.175, "asymmetry": 0.7, "isotope": "23Na", "quadrupole_coupling_size_MHz": 0.439, "highest_NQR_line_MHz": 0.237}, "Na2": {"Vzz_1e21_V_per_m2": -0.4, "asymmetry": 0.21, "isotope": "23Na", "quadrupole_coupling_size_MHz": 1.0, "highest_NQR_line_MHz": 0.505}, "As": {"Vzz_1e21_V_per_m2": 0.67, "asymmetry": 0.98, "isotope": "75As", "quadrupole_coupling_size_MHz": 5.02, "highest_NQR_line_MHz": 2.88}, "S1": {"Vzz_1e21_V_per_m2": 22.1, "asymmetry": 0.13, "isotope": "33S", "quadrupole_coupling_size_MHz": 37.0, "highest_NQR_line_MHz": 18.6}, "S2": {"Vzz_1e21_V_per_m2": 21.9, "asymmetry": 0.15, "isotope": "33S", "quadrupole_coupling_size_MHz": 36.7, "highest_NQR_line_MHz": 18.4}}}, "ground_state": {"method": "r²SCAN", "program": "dft", "energy_above_hull_meV_per_atom": 11, "magnetic_order": "none"}, "notes_on_the_results": {"notes": ["By Löwdin's projections, As's p orbital along the axis of Vzz holds 0.90 electrons, and the two across it 0.97 each on average. These counts move charge from anions to cations, so they compare only between sites with like neighbours, and to about 0.03 electron. In our tests an imbalance of under 0.2 electron followed the gradient poorly.", "Where the asymmetry is near 1, Vzz's sign and axis say little."]}, "run_times": {"this_property": ["r²SCAN single point with electric field gradients (12 atoms, 180 k-points): 6 s on 16 vCPUs (Intel Xeon).", "r²SCAN single point (12 atoms, 180 k-points): 13 s on 16 vCPUs (Intel Xeon).", "Together these used 5.1 vCPU-minutes."]}}